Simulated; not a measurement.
{"formula": "Ti2Fe12P7", "space_group": "P-6", "property": "relaxed structure and formation energy", "method": {"name": "r²SCAN", "program": "dft", "known_error": "On magnetic metals in our tests, it missed measured formation enthalpies by 0.08 eV per atom and volumes by 2% on average. Its competing phases and elements may have used any of our builds. Put on one zero, their energies agreed within 0.13 meV per atom in nine of ten, but about one magnetic run in fifty ended in another state."}, "notes": ["A learned potential took the relaxation's first steps, and DFT finished it. No distortion of lower symmetry was looked for, except any that an order of spins or orbitals brings, so the crystal may be unstable against one.", "The hull is built from a list of measured and predicted phases of these elements, in the same method. Most of those were relaxed by a learned potential and then loosely by DFT, which in a few left the potential's cell as it was.", "In our tests the cohesive energies of 22 transition metals missed by 0.4 eV per atom on average, and a compound carries its elements' errors in proportion.", "The states at the Fermi level are averaged over about 0.1 eV.", "A label such as Ti1 counts that element's sites, in the structure's order.", "The formation energy is relative to ω-Ti (lower in r²SCAN than its usual form), ferromagnetic bcc Fe and black P (measured enthalpies usually start from red P or else from white P, which lies higher).", "Our list of phases has no other structure of this formula, so none was compared.", "r²SCAN puts the magnetic metals Cr, Fe and Co too low in energy beside many of their compounds, so one that has been made can seem unstable, most of all where that element is among its competing phases. In our tests, the formation energies of CoSb, Co₂P, Zr₂Co, HfCo₂, FeGe, FeSi and Cr₃Si lay about 0.1 to 0.2 eV per atom above measured ones, but those of Pt's alloys with Cr or Fe (CrPt₃, FePt, FePt₃ and Fe₃Pt) lay about as far below.", "r²SCAN can give a metal moments that are too large, or that the real one lacks, and can choose the wrong order."], "caution": "Some of these results are doubtful; see the notes after them.", "values": {"formation_energy_eV_per_atom": -0.478, "energy_above_hull_meV_per_atom": 41, "cohesive_energy_eV_per_atom": 4.72, "band_gap_eV": 0.0, "states_at_fermi_level_per_eV_per_atom": 0.31, "unenhanced_sommerfeld_coefficient_mJ_per_K2_per_mol_of_atoms": 0.72, "density_g_per_cm3": 6.82, "volume_Å3_per_atom": 11.4, "magnetic_order": "antiferromagnetic", "kind_of_order_is_decided_in_this_method": false, "net_moment_μB_per_formula_unit": 0.0, "dimensions_of_bonding": 3, "is_polar": false, "nearest_neighbours_Å": {"Fe–P": 2.15, "Ti–P": 2.7}, "neighbours": {"Ti1": "6 P at 2.73 Å and 12 Fe (6 at 2.91, 3 at 2.93 and 3 at 3.13 Å) [TiP₆ trigonal prism]", "Ti2": "6 P at 2.70 Å and 9 Fe (6 at 2.88 and 3 at 3.02 Å) [TiP₆ trigonal prism]", "Fe1 and Fe3": "4 P at 2.15 to 2.31 Å, 5 Fe at 2.42 to 2.70 Å and 3 Ti at 2.88 to 3.13 Å [FeP₄ tetrahedron, angles 101 to 115°]", "Fe2": "4 P (1 at 2.17, 1 at 2.22 and 2 at 2.24 Å), 7 Fe at 2.42 to 2.66 Å and 1 Ti at 2.93 Å [FeP₄ tetrahedron, angles 98 to 114°]", "Fe4": "5 P (1 at 2.30, 2 at 2.44 and 2 at 2.54 Å) and 9 Fe at 2.61 to 2.89 Å", "P1": "9 Fe (3 at 2.17 and 6 at 2.44 Å) [PFe₉ tricapped trigonal prism]", "P2": "7 Fe (5 at 2.15 to 2.25 and 2 at 2.54 Å) and 2 Ti at 2.70 Å", "P3": "7 Fe at 2.15 to 2.31 Å and 2 Ti at 2.73 Å"}, "shortest_distances_of_other_pairs_Å": {"Ti–Ti": 3.57}, "lowest_mixture_of_other_formulas": [{"formula": "Fe3P", "space_group": "I-4", "share_of_atoms": 0.476, "formation_energy_eV_per_atom": -0.264, "structure_is_from": "the Materials Project"}, {"formula": "TiFeP", "space_group": "P-62m", "share_of_atoms": 0.286, "formation_energy_eV_per_atom": -1.001, "structure_is_from": "the Materials Project"}, {"formula": "FeP", "space_group": "Pnma", "share_of_atoms": 0.238, "formation_energy_eV_per_atom": -0.45, "structure_is_from": "the Materials Project"}], "energy_above_that_mixture_meV_per_atom": 41}, "structure": {"cell": {"a": 8.804, "c": 3.567}, "sites": [["Ti", "1a", 0, 0, 0], ["Ti", "1d", "1/3", "2/3", 0.5], ["Fe", "3j", 0.0962, 0.3938, 0], ["Fe", "3j", 0.3834, 0.2115, 0], ["Fe", "3k", 0.0531, 0.7697, 0.5], ["Fe", "3k", 0.5428, 0.115, 0.5], ["P", "1e", "2/3", "1/3", 0], ["P", "3j", 0.0882, 0.6339, 0], ["P", "3k", 0.2528, 0.0426, 0.5]], "relaxed_in": "r²SCAN", "before_relaxation": {"source": "a guess, made by putting other elements into another crystal's structure, and relaxing or resizing it with learned potentials", "space_group": "P-6", "cell": {"a": 8.787, "c": 3.55}, "sites": [["Ti", "1a", 0, 0, 0], ["Ti", "1d", "1/3", "2/3", 0.5], ["Fe", "3j", 0.0964, 0.3936, 0], ["Fe", "3j", 0.3862, 0.2128, 0], ["Fe", "3k", 0.0528, 0.7704, 0.5], ["Fe", "3k", 0.5408, 0.1116, 0.5], ["P", "1e", "2/3", "1/3", 0], ["P", "3j", 0.0874, 0.6333, 0], ["P", "3k", 0.2501, 0.0429, 0.5]]}}, "notes_on_the_results": {"notes": ["Through its 6 P, each Ti shares faces with 2 Ti, edges with 12 Fe, and corners with 18 Fe. Through their 4 P, Fe1 and Fe3 each share edges with 3 Ti and 5 Fe, and corners with 2 Ti and 14 Fe (Fe–P–Fe 101 to 143°). Through its 4 P, Fe2 shares edges with 1 Ti and 7 Fe, and corners with 4 Ti and 12 Fe (Fe–P–Fe 106 to 143°). Through its 5 P, Fe4 shares edges with 1 Ti and 11 Fe, and corners with 4 Ti and 12 Fe (Fe–P–Fe 111 to 140°).", "The relaxed crystal is itself among the listed phases, one built by analogy with a form of Ti₂Co₁₂P₇.", "The magnetic order is undecided, since the lowest states are too close to rank with confidence.", "In its magnetic order, a distortion strains the crystal by up to 0.8% and shifts atoms by up to 0.07 Å, which is averaged out in the structure that is given."]}, "run_times": {"relaxation_and_ground_state": ["The learned potential PET-OMat, first guess at the structure, which DFT may not use (21 atoms): 17 s on 4 vCPUs (AMD EPYC).", "r²SCAN single point (21 atoms, 63 k-points, spin-polarised): 2.3 min on 4 vCPUs (AMD EPYC).", "r²SCAN single point (21 atoms, 275 k-points, spin-polarised, light settings): 7.6 min on 32 vCPUs (AMD EPYC).", "r²SCAN single point, 2 runs (21 atoms, 275 k-points, spin-polarised, light settings): 60 to 98 s each on 16 vCPUs (AMD EPYC).", "r²SCAN relaxation, with its SCF unconverged (21 atoms, 275 k-points, spin-polarised): 4.4 min on 16 vCPUs (AMD EPYC).", "r²SCAN relaxation (21 atoms, 275 k-points, spin-polarised, 9 steps): 25 min on 16 vCPUs (AMD EPYC).", "r²SCAN single point, 93 runs: from 11 s (21 atoms, 275 k-points, light settings) to 5.3 min (42 atoms, 216 k-points, spin-polarised, light settings) on 16 vCPUs (AMD EPYC), summing to 2.2 h.", "r²SCAN relaxation, 9 runs (spin-polarised): from 26 s (21 atoms, 176 k-points, 3 steps) to 10 min (21 atoms, 275 k-points, 14 steps) on 16 vCPUs (AMD EPYC), summing to 27 min.", "r²SCAN single point with band energies (42 atoms, 252 k-points, bands at 154 k-points, spin-polarised): 7.2 min on 16 vCPUs (AMD EPYC).", "Together these used 57 vCPU-hours."]}}